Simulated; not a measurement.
{"formula": "Sc2Pd9Te", "space_group": "P4/mmm", "property": "optical response and colour of a metal", "method": {"name": "r²SCAN", "program": "dft", "known_error": "In our tests on 21 metals, its reflectance near 633 nm missed the measured one by 4 percentage points in the median, but by 19 to 28 in copper, TiN and AuAl₂, and in an earlier test by 38 in VN."}, "notes": ["The spectrum is that of independent particles, without local fields or spin–orbit coupling. The free electrons' damping isn't calculated, but taken as 0.1 eV. The transitions between bands are smeared by 0.1 eV, and their lifetimes, which would smooth peaks and dips, are left out.", "A reflectance is a flat surface's at normal incidence, and the colour is that of its mirror reflection in daylight. They and ε are means over polarisations. The film is free-standing and has that mean ε, and the sunlight is AM1.5G. The sphere is far smaller than the wavelength, and a value for a range is a mean over photon energy.", "The lowest plasmon is taken as the first energy at which ε₁ rises through zero with an ε₂ under 2, or under 5 if that zero is sharp."], "structure": {"cell": {"a": 3.985, "c": 12.1}, "sites": [["Sc", "2g", 0, 0, 0.3387], ["Pd", "1c", 0.5, 0.5, 0], ["Pd", "2e", 0, 0.5, 0.5], ["Pd", "2h", 0.5, 0.5, 0.3347], ["Pd", "4i", 0, 0.5, 0.1718], ["Te", "1a", 0, 0, 0]], "relaxed_in": "r²SCAN", "starting_structure": "a calculated one from the Alexandria database"}, "values": {"unscreened_plasma_energy_of_free_electrons_eV": 3.08, "least_unscreened_plasma_energy_over_polarisations_eV": 2.03, "polarisation_of_plasmon_and_onset": "across c", "lowest_plasmon_eV": null, "interband_onset_eV": null, "reflectance_percent": {"450 nm": 62, "550 nm": 55, "633 nm": 54, "650 nm": 53}, "permittivity_at_633_nm": {"ε1": 10, "ε2": 27}, "interband_ε2": {"0.5 eV": 59, "0.75 eV": 47, "1 eV": 29, "1.25 eV": 23, "1.5 eV": 21, "2 eV": 28, "3 eV": 14, "5 eV": 7.4}, "colour_CIELAB": {"L*": 79, "a*": 2, "b*": -5, "C*": 5}, "sunlight_absorbed_by_an_opaque_piece_percent": 44, "daylight_through_a_10_nm_film_percent": 16, "width_of_hyperbolic_range_eV": 0.0, "absorption_of_a_small_sphere_in_water_um2_per_um3": {"400 to 700 nm": 11, "700 to 1350 nm": 4.9}, "mean_interband_ε2_from_800_to_2500_nm": 33}, "ground_state": {"method": "r²SCAN", "program": "dft", "energy_above_hull_meV_per_atom": 40, "magnetic_order": "none"}, "notes_on_the_results": {"notes": ["The free electrons' plasma energy is 3.08 eV (3.5 across c and 2.0 along c). The plasmon is given for light polarised across c, where the crystal conducts best. That polarisation's ε₁ first rises through zero at 1.07 eV, but with an ε₂ of 19 that is too damped to count as a plasmon. That polarisation has no plasmon up to 24 eV.", "Up to 8 eV, the mean ε₂ of the transitions between bands has local peaks of 28 at 2.0 eV and 15 at 3.9 eV. For light polarised across c, the ε₂ of the transitions between bands is already over 1 at 0.3 eV, the lowest energy that is looked at, so no onset is given.", "At 633 nm, depending on the polarisation, it reflects 55% across c and 53% along c, a contrast of 2 points.", "Between 0.5 and 5 eV, a small sphere of it in water absorbs with its most prominent peak at 3.29 eV, where its cross-section for each volume is 33 μm² per μm³ and ε is −3.6 + 9.3i for the polarisation that absorbs most. By 5 eV that cross-section has risen further, to 72. The sphere's plasmon needs ε₁ near −3.5 and a small ε₂.", "From 0.3 eV, the lowest energy that is looked at, to 1.06 eV, ε₁ is negative for one polarisation and positive for another, and that is the widest of several such stretches. But to count as hyperbolic it has to be larger in size than ε₂ in both, and no such range is 0.05 eV wide. Within that stretch it comes nearest at 0.35 eV, where ε is −44 + 83i across c and 35 + 80i along c."]}, "run_times": {"this_property": ["r²SCAN single point with independent-particle optics (12 atoms, 324 k-points, 162-point k-mesh for the optics, 214 bands, k·p interpolation between the k-points): 3.0 min on 4 vCPUs (AMD EPYC)."]}}